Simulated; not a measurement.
{"step": "cyclo[C(CC)CCHCCHCH]* + O* → cyclo[C(CC)CCCCHCH]* + OH*", "face": "Ru(10-11)", "about": "Part of a network of reactions for the thermal atomic layer deposition of Ru on itself. The slab was cut from the crystal at rev-vdW-DF2's lattice (a = 2.711, c = 4.276 Å), and is 6.5 Å thick, with its lowest 50% of atoms held. In rev-vdW-DF2 its surface energy is 10% above that of the lowest face that was tried, (0001). In rev-vdW-DF2's tests of this slab with Cl, CO and an adatom, a finer k-mesh than the energies' moved an energy of adsorption by up to 0.02 eV (1.0%), a wider cell (where the site was the same) by 0.008 eV (0.4%), and more held layers by 0.09 eV (4.8%), where the percentages are of those energies' mean size.", "method": "Plane-wave PAW DFT in our DFT code. rev-vdW-DF2 made the structures and vibrations, from starts that learned potentials proposed, and r²SCAN+rVV10, optB88-vdW and RPBE are single points on those structures. optB88-vdW is close kin to rev-vdW-DF2, so their agreement shows little, and RPBE has no dispersion, so it binds large fragments too weakly. A star marks what is adsorbed. Each fragment is alone in its cell on a clean face, where a film that grows is crowded and rough. Energies are electronic, with no zero-point energy unless they say so. The slab is Ru56, with its lowest 28 atoms held, in a cell of 0.93 nm² by 22.5 Å, with a dipole correction. Its k-mesh is 2×2 shifted for structures and 3×3 for energies, which are extrapolated from a Gaussian smearing of 0.2 eV. Each energy had a search for lower electronic states. rev-vdW-DF2's also tested for a magnet, and the other methods have spin only where it found one. Wavenumbers are with the slab held still, so by the reduced mass the stretch of a bond to one of its atoms is too low, by up to about half where that atom is much the lighter. Reactants and products are each at their lowest found, and apart, from runs that aren't among those timed here. Atoms count as bonded within 1.22 times the sum of their covalent radii plus 0.1 Å, and hollows of different stacking aren't told apart.", "search": "The learned potential PET-MAD began 18 scans and 40 guesses with the bonds half made, and refined the lowest, which it also tried at 24 other places. Another learned potential climbed from 32 copies of the lowest tops. DFT tried 3 of the lowest paths, and a lower one may exist. Moves between sites and conformers are taken to be faster than the step. One calculator jumped between all these structures, which is the likely cause of any warning on its trajectory's energy.", "known_errors": ["Against 15 barriers of small molecules on Ru, Rh, Ir and NiAl, derived from measurements (three are those of functionals that match molecular beams, one of them RPBE), the mean absolute error was 0.41 eV (46% of the mean size) in rev-vdW-DF2, 0.50 (55%) in r²SCAN+rVV10, 0.35 (39%) in optB88-vdW and 0.16 (18%) in RPBE. On average rev-vdW-DF2 put the 7 from the gas 0.56 eV (77%) too low, the 5 splittings on the surface 0.29 eV (31%) too low and the 3 recombinations 0.28 eV (22%) too high. In rev-vdW-DF2, 29 differences between them of over 0.2 eV (0.87 on average) were 58% off, and 86% had the right sign. So rev-vdW-DF2 missed our pass mark (0.2 eV and 25%, with differences under 50% off and 85% right in sign). RPBE met it. Trends between faces are barely tested. No measured case had a halogen, a precursor or a large ligand, or was on Mo or a silicide.", "A random 162 steps were searched again on PET-MAD alone, about three times as hard and from another seed. In rev-vdW-DF2 its top was over 0.1 eV lower (about 14% of a typical barrier) in 24, and that much higher in 11. Only 10 of the lower ones were converged saddles that lead to the products, and those were at most 0.5 eV lower.", "As a test of the program alone, VASP made r²SCAN+rVV10 single points on the same structures for 1099 steps of smaller fragments without spin. Its barriers differed from our DFT code's by a mean 0.004 eV (0.6% of their mean size), and by at most 0.03."], "outcome": "The top is a saddle that was converged on DFT's forces, with a negative curvature along its mode. DFT relaxations from its two sides gave the structures before and after it. Those could stop at 0.05 eV/Å, so either may be a shelf and no true minimum.", "top_above_the_reactants_eV": {"rev-vdW-DF2": 1.62, "r²SCAN+rVV10": 1.69, "optB88-vdW": 1.64, "RPBE": 1.68, "range": "0.07 eV, 4% of their mean size (0.07 eV without RPBE)"}, "reaction_energy_eV": {"rev-vdW-DF2": 0.88, "r²SCAN+rVV10": 0.83, "optB88-vdW": 0.89, "RPBE": 0.92, "range": "0.09 eV, 10% of their mean size (0.06 eV without RPBE)", "signs": "agree"}, "rates": {"about": "By transition-state theory, at kT/h over the highest in free energy of the top and the two sides, with no tunnelling, diffusion or count of equivalent paths. Where two fragments meet, a constant is per site, and is to be multiplied by both coverages. The adsorbate's atoms vibrate harmonically on a rigid slab, with imaginary modes and those under 50 cm⁻¹ raised to that, which understates the entropy of what is loosely bound.", "°C": [200, 300, 400], "forward": {"rev-vdW-DF2_zero_point_change_to_the_top_eV": -0.13, "rev-vdW-DF2_prefactor_over_the_top_at_300_°C_per_s": "7.3e+12", "log10_rate_constant_per_s": {"rev-vdW-DF2": [-3.1, -0.2, 1.7], "r²SCAN+rVV10": [-3.8, -0.8, 1.2], "optB88-vdW": [-3.3, -0.5, 1.6], "RPBE": [-3.7, -0.8, 1.3], "range": [0.7, 0.6, 0.5], "range_without_RPBE": [0.7, 0.6, 0.5]}}, "backward": {"rev-vdW-DF2_zero_point_change_to_the_top_eV": -0.11, "rev-vdW-DF2_prefactor_over_the_top_at_300_°C_per_s": "2.0e+12", "log10_rate_constant_per_s": {"rev-vdW-DF2": [5.7, 6.8, 7.6], "r²SCAN+rVV10": [4.4, 5.8, 6.7], "optB88-vdW": [5.5, 6.7, 7.5], "RPBE": [5.5, 6.7, 7.5], "range": [1.3, 1.0, 0.9], "range_without_RPBE": [1.3, 1.0, 0.9]}}}, "in_rev-vdW-DF2": {"apart": {"cyclo[C(CC)CCHCCHCH]*": "C to 4 Ru; C to 2 Ru (×3); C to 1 Ru (×3)", "O*": "O to 3 Ru", "cyclo[C(CC)CCCCHCH]*": "C to 3 Ru; C to 2 Ru (×4); C to 1 Ru (×3)", "OH*": "O to 3 Ru"}, "along_the_path": {"before": {"eV_against_the_top_on_the_structures_mesh": -1.56, "parting_C5–H6_Å": 1.1, "forming_H6–O12_Å": 3.1, "bonded": "C to 4 Ru; C to 2 Ru (×3); C to 1 Ru (×3); O to 3 Ru"}, "top": {"eV_against_the_top_on_the_structures_mesh": 0.0, "parting_C5–H6_Å": 1.45, "forming_H6–O12_Å": 1.18, "bonded": "C to 4 Ru; C to 2 Ru (×3); C to 1 Ru (×4); O to 2 Ru"}, "after": {"eV_against_the_top_on_the_structures_mesh": -0.29, "parting_C5–H6_Å": 2.31, "forming_H6–O12_Å": 0.98, "bonded": "C to 4 Ru; C to 2 Ru (×3); C to 1 Ru (×4); O to 2 Ru"}}, "at_the_top": {"bonds_to_the_slab_Å": {"C1–Ru(s)": [2.07, 2.07, 2.33, 2.35], "C2–Ru(s)": [2.05, 2.15], "C3–Ru(s)": [2.23], "C4–Ru(s)": [2.11, 2.13], "C5–Ru(s)": [2.09], "C7–Ru(s)": [2.04, 2.45], "C8–Ru(s)": [2.2], "C10–Ru(s)": [2.49], "O12–Ru(s)": [1.93, 2.07]}, "own_bonds_Å": {"C1–C2": 1.39, "C2–C3": 1.44, "C3–C4": 1.47, "C4–C5": 1.46, "C5–C7": 1.43, "C7–C8": 1.46, "C3–C10": 1.47, "C8–C10": 1.43, "H6–O12": 1.18}, "bader_charge_e": -2.07, "bader_charges_e": {"C1": -0.44, "C2": -0.3, "C3": -0.03, "C4": -0.24, "C5": -0.32, "C7": -0.23, "C8": -0.11, "C10": -0.09, "O12": -0.91}, "work_function_eV": {"clean": 5.2, "with_it": 4.89}, "d_band_centre_of_the_bonded_atoms_when_clean_eV": -1.38, "largest_move_of_a_slab_atom_Å": 0.3, "wavenumbers_cm-1": "1296i 152 211 246 280 327 350 372 392 406 431 480 494 529 550 564 577 601 650 718 728 835 901 963 991 1071 1084 1120 1217 1228 1310 1333 1415 1431 3066 3078", "structure_Å": "C1 0.00 0.00 0.98; C2 -0.03 1.29 1.48; C3 0.85 2.40 1.76; C4 0.28 3.72 1.47; C5 1.10 4.92 1.63; H6 -0.05 5.79 1.77; C7 2.52 4.73 1.63; C8 3.07 3.48 2.17; H9 4.04 3.48 2.67; C10 2.25 2.32 2.18; H11 2.60 1.40 2.66; O12 -1.20 5.86 1.54; Ru(s) 1.21 -1.15 -0.24; Ru(s) 1.18 1.56 -0.28; Ru(s) -1.42 -1.21 0.08; Ru(s) -1.52 1.56 0.09; Ru(s) 1.18 4.30 -0.37; Ru(s) -1.40 4.23 0.29; Ru(s) 3.49 5.64 0.09; Ru(s) 3.49 2.87 0.10; Ru(s) -1.48 7.08 0.06"}}, "run_times": ["a search for a fragment's poses with the learned potential PET-MAD (67 atoms): 602 s on 16 vCPUs (Intel Xeon).", "a search for a step's saddles with the learned potential PET-MAD (68 atoms): 1,534 s on 16 vCPUs (Intel Xeon).", "rev-vdW-DF2 search for a saddle and its ends in our DFT code, with the learned potential PET-MAD choosing the steps, 2 runs (68 atoms): 571 to 583 s each on 16 vCPUs (Intel Xeon).", "rev-vdW-DF2 relaxation of a slab in our DFT code (56 atoms): 27 s on 16 vCPUs (AMD EPYC).", "rev-vdW-DF2 single point on a slab in our DFT code, with a search for lower electronic states, 3 runs (56 to 68 atoms): 19 to 421 s each on 16 vCPUs (AMD EPYC, Intel Xeon).", "r²SCAN+rVV10 single point on a slab in our DFT code, with a search for lower electronic states, 2 runs (56 to 68 atoms): 134 to 233 s each on 16 vCPUs (AMD EPYC, Intel Xeon).", "optB88-vdW single point on a slab in our DFT code, with a search for lower electronic states, 2 runs (56 to 68 atoms): 44 to 45 s each on 16 vCPUs (AMD EPYC, Intel Xeon).", "RPBE single point on a slab in our DFT code, with a search for lower electronic states, 2 runs (56 to 68 atoms): 53 to 65 s each on 16 vCPUs (Intel Xeon).", "searches for saddles and their ends with a learned potential, and not DFT (68 atoms): 21 s on one shared H100.", "rev-vdW-DF2 force constants of an adsorbate by finite differences in our DFT code, 2 runs (68 atoms): 373 to 730 s each on 16 vCPUs (AMD EPYC, Intel Xeon)."]}